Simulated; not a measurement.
{"formula": "Cs2Ba3Cu2Sb2S10", "space_group": "C2/m", "property": "point defect", "of": {"defect": "S vacancy", "site": ["S", "8j", 0.063, 0.1448, 0.7359]}, "method": {"name": "r²SCAN+rVV10 supercell at one k-point, searched from several starting structures in PBEsol, corrected for its size, and set against HSE06's band edges", "program": "VASP 6.6.1, with our DFT code for the band edges and the permittivity, and pydefect 0.10.1 for the correction", "known_error": "Seven anion vacancies' levels were 0.6 eV from measured ones on average; formation energies were 0.5 eV off for Schottky and Frenkel pairs, nearly all in halides, and a like calculation of neutral oxygen vacancies was 0.8 eV off."}, "notes": ["Charges from +4 to 0 were calculated, in a supercell of 57 atoms whose images lie 9.9 Å apart. There, at one mean-value k-point, away from Γ, VASP relaxed 14 defect structures with PBEsol, and then, with r²SCAN+rVV10, the best at each charge that the defect held. A relaxation stops, often at its first step in the second functional, once it is predicted to gain under 4 meV more in the first or 8 meV in the second, and that gain is counted. One that runs out of steps may have up to 50 meV left. The size correction (after Kumagai and Oba) uses a static permittivity of 10.0 to 14.6 by axis. Of three sites it is on the one that is lowest at a charge of +2, by 0.28 and 0.37 eV in PBEsol. Its other charges were started only there, and on another site its levels may differ.", "The remaining notes are on the crystal's structure and ground state.", "r²SCAN+rVV10 puts Cu's and Ag's filled d levels too high, so such a compound's gap is typically 0.6 to 1.1 eV too narrow, and can close."], "caution": "Some of these results are doubtful; see the notes after them.", "values": {"host_band_gap_eV": 2.41, "stable_charges": [0], "further_charges_may_be_stable": true, "transition_levels": [], "formation_energy_with_fermi_level_at_valence_band_top_eV": {"+1": 0.32, "0": 0.22}, "formation_energy_with_fermi_level_in_mid_gap_eV": 0.22, "growth_for_these_energies": {"favours_the_defect": "most", "chemical_potentials_from_elements_at_0_K_eV": {"S": -0.56}, "in_equilibrium_with": ["solid BaS from the Materials Project", "solid Cs₃SbS₄ from the Materials Project", "solid Ba₈Sb₆S₁₇ from the Materials Project", "solid CsCu₂S₂ (structure by analogy)"]}, "opposite_growth": {"chemical_potentials_from_elements_at_0_K_eV": {"S": -0.06}, "in_equilibrium_with": ["solid BaS₃ from the Materials Project", "solid CuS₂ from the Materials Project", "solid CsBaSbS₄ from Alexandria"], "adds_to_formation_energy_eV": 0.5}}, "structure": {"cell": {"a": 16.109, "b": 7.41, "c": 9.362, "beta": 116.67}, "sites": [["Cs", "4i", 0.2888, 0, 0.0665], ["Ba", "2a", 0, 0, 0], ["Ba", "4i", 0.1655, 0, 0.5117], ["Cu", "4h", 0, 0.2923, 0.5], ["Sb", "4i", 0.4336, 0, 0.7772], ["S", "4i", 0.3844, 0, 0.4906], ["S", "8j", 0.063, 0.1448, 0.7359], ["S", "8j", 0.1677, 0.2554, 0.2267]], "relaxed_in": "r²SCAN+rVV10", "starting_structure": "a calculated one from the Open Quantum Materials Database"}, "ground_state": {"method": "r²SCAN+rVV10", "program": "our DFT code", "energy_above_hull_meV_per_atom": 0, "magnetic_order": "none"}, "notes_on_the_results": {"notes": ["From another starting structure this defect rearranged the whole cell, so a lower form exists, its energies are upper limits, and its levels may be wrong.", "Aligned by the mean electrostatic potential, HSE06's valence-band top lies 0.61 eV below r²SCAN+rVV10's, and its conduction-band bottom 0.24 eV above r²SCAN+rVV10's, whose gap is 1.57 eV with the supercell's settings. These values leave out spin–orbit coupling, which hardly changes the ground state's gap. Unless it is said below, a deep level stays put while those edges move, so its depth changes by that edge's shift.", "The defect is neutral at every Fermi level, with no level in the gap. No positive state was found to be stable in the gap (though the crossing (+1/0) lies only 0.10 eV inside the valence band).", "At a charge of 0, one S atom nearby moves 1.1 Å, to lie between two empty sites, and then has 2 Cu at 2.38 Å.", "No run was made at a negative charge, since the search stops where PBEsol shows no level of the defect's own for more electrons, so such a state isn't ruled out.", "The charge +1 would be stable if its energy weren't taken to move with the valence-band top from r²SCAN to HSE06. In our runs HSE06 gave about two thirds of such defects a positive charge, so any level near that band may be wrong, and +1 may be stable.", "At a charge of +1, where it isn't stable, the last carriers may be the band's own, which only so small a cell holds near the defect. Only the nearest neighbours are listed, so longer bonds may be left out. HSE06 often makes so wide a gap too narrow, by a few tenths of an eV or, in the widest, by over 2 eV, so levels may lie further from one edge or both than is given, and one just inside the true gap may be missed. The edges' error also passes into the formation energies of charged states, and of those with a shallow or localised carrier.", "The remark that a lower form exists rests on runs at a charge of −3 and −4, beyond the charges that were calculated here. So a further charge may be stable, but that doesn't show a lower form at any of these."]}, "run_times": {"this_property": ["Our DFT code, r²SCAN single point (19 atoms, 3×3×3 k-mesh): 12 s on 4 vCPUs (AMD EPYC).", "Our DFT code, r²SCAN single point (19 atoms, 100 k-points): 11 s on 16 vCPUs (AMD EPYC).", "Our DFT code, r²SCAN single point with band energies, 3 runs (19 atoms, 3×3×3 k-mesh): from 11 s (bands at 17 k-points) to 16 s (bands at 68 k-points) on 16 vCPUs (AMD EPYC), summing to 41 s.", "Our DFT code, HSE06 single point with band energies (19 atoms, 3×3×3 k-mesh, bands at 3 k-points): 3.1 min on 16 vCPUs (AMD EPYC).", "Our DFT code, r²SCAN single point with band energies (19 atoms, 36 k-points, bands at 4 k-points): 32 s on 4 vCPUs (Intel Xeon).", "Our DFT code, r²SCAN DFPT Γ-point phonons, permittivity and Born charges with their ground state (19 atoms, 36 k-points, further k-points of its own for the field's response): 64 s on 16 vCPUs (AMD EPYC).", "pydefect, finite-size charge corrections, 12 runs: 1 to 4 s each on 4 vCPUs (AMD EPYC), summing to 33 s.", "Its runs, timed or not, include those on the perfect crystal, and any on an element, but not those behind its hull of competing phases."]}}